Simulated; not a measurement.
{"series": "on AlN(10-10), with one OH on each top Al and one H on each top N: M(NMe₂)₄ binds at O–H and loses NMe₂ as HNMe₂", "what_changes": "the central atom M", "about": "These values are gathered from the members' own records, and the series may have further members that aren't given here. A pair of members is compared in the methods that have both. The methods disagree on it if two put it in opposite orders, each by more than any stated margin, and it's otherwise too close to tell if one is within that margin. Signs are counted likewise. A percentage is null where the mean size is within the margin. Agreement between methods doesn't show that they're right.", "quantities": [{"quantity": "the adsorption energy, in eV", "methods_and_checks": ["Plane-wave PAW DFT on slabs in the DFT code, with no zero-point terms. A learned potential proposed the structures, r²SCAN+rVV10 converged them, and any other method is a single point on those. This sort of step missed our check against measurements. Against 4 measured apparent activation energies, of silanes with silica's OH and of water with Al–CH₃, with zero-point terms added, r²SCAN+rVV10 was off by 0.27 eV on average (31% of their mean size), and too low in 2. On the same structures the error was 0.26 eV (30%) in HSE06-D3(BJ), 0.28 eV (33%) in rev-vdW-DF2, 0.48 eV (56%) in RPBE. Of 5 differences over 0.3 eV between those cases, r²SCAN+rVV10 had the right sign in 3, and was off by 0.45 eV (55%) on average. One reference was measured in supercritical CO₂, and one is our slope through two measured rates. No barrier of a metal precursor, or on a nitride, was checked. As a rough test of energies, one molecule's ligand exchanges in r²SCAN+rVV10 released this share of a whole cycle's measured heat, which includes the film's condensation: 72% for Al₂O₃. RPBE has no dispersion term, so can put a state that dispersion binds, as it does a large adsorbed molecule, far too high. The methods' agreement is therefore also counted without it."], "members": [{"member": "Hf", "r²SCAN+rVV10": -1.39, "HSE06-D3(BJ)": -1.4, "rev-vdW-DF2": -1.11, "RPBE": 0.99, "ωB97M-V": -1.42}, {"member": "Ti", "note": "Its own record lists a doubt.", "r²SCAN+rVV10": -1.06, "HSE06-D3(BJ)": -1.03, "rev-vdW-DF2": -0.82, "RPBE": 1.2, "ωB97M-V": -1.05}], "agreement": {"margin": 0.03, "all methods but RPBE": {"on_each_member's_sign": {"agree": 2, "disagree": 0}, "on_each_pair's_order": {"agree": 1, "disagree": 0}}, "all methods": {"on_each_member's_sign": {"agree": 0, "disagree": 2}, "on_each_pair's_order": {"agree": 1, "disagree": 0}}, "HSE06-D3(BJ) against r²SCAN+rVV10": {"on_each_member's_sign": {"agree": 2, "disagree": 0}, "on_each_pair's_order": {"agree": 1, "disagree": 0}, "mean_difference": 0.01, "mean_absolute_difference_as_percent_of_the_mean_size": 1.6, "mean_absolute_difference_in_changes_between_members_as_percent_of_their_mean_size": 12.1}, "rev-vdW-DF2 against r²SCAN+rVV10": {"on_each_member's_sign": {"agree": 2, "disagree": 0}, "on_each_pair's_order": {"agree": 1, "disagree": 0}, "mean_difference": 0.26, "mean_absolute_difference_as_percent_of_the_mean_size": 21.2, "mean_absolute_difference_in_changes_between_members_as_percent_of_their_mean_size": 12.1}, "ωB97M-V against r²SCAN+rVV10": {"on_each_member's_sign": {"agree": 2, "disagree": 0}, "on_each_pair's_order": {"agree": 1, "disagree": 0}, "mean_difference": -0.01, "mean_absolute_difference_as_percent_of_the_mean_size": 1.6, "mean_absolute_difference_in_changes_between_members_as_percent_of_their_mean_size": 12.1}, "RPBE against r²SCAN+rVV10": {"on_each_member's_sign": {"agree": 0, "disagree": 2}, "on_each_pair's_order": {"agree": 1, "disagree": 0}, "mean_difference": 2.32, "mean_absolute_difference_as_percent_of_the_mean_size": 189.4, "mean_absolute_difference_in_changes_between_members_as_percent_of_their_mean_size": 36.4}}}, {"quantity": "the reaction energy, in eV", "methods_and_checks": ["Plane-wave PAW DFT on slabs in the DFT code, with no zero-point terms. A learned potential proposed the structures, r²SCAN+rVV10 converged them, and any other method is a single point on those. This sort of step missed our check against measurements. Against 4 measured apparent activation energies, of silanes with silica's OH and of water with Al–CH₃, with zero-point terms added, r²SCAN+rVV10 was off by 0.27 eV on average (31% of their mean size), and too low in 2. On the same structures the error was 0.26 eV (30%) in HSE06-D3(BJ), 0.28 eV (33%) in rev-vdW-DF2, 0.48 eV (56%) in RPBE. Of 5 differences over 0.3 eV between those cases, r²SCAN+rVV10 had the right sign in 3, and was off by 0.45 eV (55%) on average. One reference was measured in supercritical CO₂, and one is our slope through two measured rates. No barrier of a metal precursor, or on a nitride, was checked. As a rough test of energies, one molecule's ligand exchanges in r²SCAN+rVV10 released this share of a whole cycle's measured heat, which includes the film's condensation: 72% for Al₂O₃. RPBE has no dispersion term, so can put a state that dispersion binds, as it does a large adsorbed molecule, far too high. The methods' agreement is therefore also counted without it."], "members": [{"member": "Hf", "note": "In RPBE another of its products lies lower.", "r²SCAN+rVV10": -1.82, "HSE06-D3(BJ)": -1.95, "rev-vdW-DF2": -1.56, "RPBE": -0.29, "ωB97M-V": -1.95}, {"member": "Ti", "note": "Its own record lists a doubt.", "r²SCAN+rVV10": -1.42, "HSE06-D3(BJ)": -1.56, "rev-vdW-DF2": -1.24, "RPBE": -0.13, "ωB97M-V": -1.49}], "agreement": {"margin": 0.03, "all methods but RPBE": {"on_each_member's_sign": {"agree": 2, "disagree": 0}, "on_each_pair's_order": {"agree": 1, "disagree": 0}}, "all methods": {"on_each_member's_sign": {"agree": 2, "disagree": 0}, "on_each_pair's_order": {"agree": 1, "disagree": 0}}, "HSE06-D3(BJ) against r²SCAN+rVV10": {"on_each_member's_sign": {"agree": 2, "disagree": 0}, "on_each_pair's_order": {"agree": 1, "disagree": 0}, "mean_difference": -0.135, "mean_absolute_difference_as_percent_of_the_mean_size": 8.3, "mean_absolute_difference_in_changes_between_members_as_percent_of_their_mean_size": 2.5}, "rev-vdW-DF2 against r²SCAN+rVV10": {"on_each_member's_sign": {"agree": 2, "disagree": 0}, "on_each_pair's_order": {"agree": 1, "disagree": 0}, "mean_difference": 0.22, "mean_absolute_difference_as_percent_of_the_mean_size": 13.6, "mean_absolute_difference_in_changes_between_members_as_percent_of_their_mean_size": 20.0}, "ωB97M-V against r²SCAN+rVV10": {"on_each_member's_sign": {"agree": 2, "disagree": 0}, "on_each_pair's_order": {"agree": 1, "disagree": 0}, "mean_difference": -0.1, "mean_absolute_difference_as_percent_of_the_mean_size": 6.2, "mean_absolute_difference_in_changes_between_members_as_percent_of_their_mean_size": 15.0}, "RPBE against r²SCAN+rVV10": {"on_each_member's_sign": {"agree": 2, "disagree": 0}, "on_each_pair's_order": {"agree": 1, "disagree": 0}, "mean_difference": 1.41, "mean_absolute_difference_as_percent_of_the_mean_size": 87.0, "mean_absolute_difference_in_changes_between_members_as_percent_of_their_mean_size": 60.0}}}]}